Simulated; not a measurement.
{"formula": "Ag3TeSe3Cl", "space_group": "R3m", "property": "orbital make-up of the electronic states", "method": {"name": "r²SCAN+rVV10, with Löwdin's projections of the states", "program": "our DFT code", "known_error": "In our tests on 61 crystals, our DFT code and VASP agreed within 0.05 eV on a centre and 1 point on a share nine times in ten, but another choice of orbitals often changes a share by 10 to 60% of itself, and typically moves a centre by 0.1 eV, or by 0.3 for an early metal's d and 0.7 for a metal's p."}, "notes": ["Our DFT code projects the states on free atoms' orbitals, made orthogonal by Löwdin's method, and our own script averages over energy, so counts and shares are approximate.", "A shell's centre is the mean energy of the middle 80% of its filled states, over all its element's atoms, and its marks are the means around their 10% and 90% points. Its count includes its share of the bonds, so a formally empty shell has one too.", "The shares of the highest filled and the lowest empty state are means over any states that are degenerate with them. Those within 0.3 eV can differ, since a flatter band nearby can outweigh that state.", "The rest of the states lies in shells that aren't named, such as most elements' outer s, or in no orbital, as between the atoms. Most metals' empty p shells aren't projected on, so their neighbours' counts and shares take in part of that weight.", "These states are calculated without spin–orbit coupling, which would split Se 4p and Te 5p.", "The remaining notes are on the crystal's structure and ground state.", "r²SCAN+rVV10 puts Cu's and Ag's filled d levels too high, so such a compound's gap is typically 0.6 to 1.1 eV too narrow, and can close."], "values": {"filled_shells": {"Ag 4d": {"electrons_per_atom": 9.8, "centre_eV": -3.38, "lower_mark_eV": -4.6, "upper_mark_eV": -1.6}, "Te 5s": {"electrons_per_atom": 1.8, "centre_eV": -12.4, "lower_mark_eV": -15.1, "upper_mark_eV": -7.4}, "Te 5p": {"electrons_per_atom": 3.4, "centre_eV": null, "lower_mark_eV": null, "upper_mark_eV": -2.1}, "Se 4p": {"electrons_per_atom": 4.6, "centre_eV": -3.12, "lower_mark_eV": -5.5, "upper_mark_eV": -0.6}, "Cl 3p": {"electrons_per_atom": 5.7, "centre_eV": -2.91, "lower_mark_eV": -4.5, "upper_mark_eV": -1.1}}, "shares_within_0.3_eV_of_the_valence_band_top_percent": {"Se 4p": 66, "Ag 4d": 27, "Cl 3p": 4, "the rest": 3}, "shares_within_0.3_eV_of_the_conduction_band_bottom_percent": {"Te 5p": 37, "Se 4p": 36, "Ag 4d": 3, "Te 5s": 2, "Cl 3p": 2, "the rest": 21}, "shares_of_the_highest_filled_state_percent": {"Se 4p": 73, "Ag 4d": 25, "the rest": 2}, "shares_of_the_lowest_empty_state_percent": {"Se 4p": 39, "Te 5p": 30, "Te 5s": 7, "Ag 4d": 4, "Cl 3p": 1, "the rest": 19}}, "structure": {"cell": {"a": 8.051, "c": 11.714}, "sites": [["Ag", "9b", 0.1419, 0.8581, 0], ["Te", "3a", 0, 0, 0.6672], ["Se", "9b", 0.1572, 0.8428, 0.7752], ["Cl", "3a", 0, 0, 0.3222]], "relaxed_in": "r²SCAN+rVV10", "starting_structure": "a calculated one, made by putting other elements into a structure from the Materials Project or the Crystallography Open Database and relaxing it with the learned potential PET-OMat"}, "ground_state": {"method": "r²SCAN+rVV10", "program": "our DFT code", "energy_above_hull_meV_per_atom": 32, "magnetic_order": "none"}, "notes_on_the_results": {"notes": ["Part of Te 5p lies far down, among the s bands, which pull its lower mark down to −9.7 eV, and can pull its centre too, which comes out at −4.53 eV, so neither is given as a value.", "Energies are from the valence-band top, and states are counted down to −12 eV, or −17 for Te 5s, Te 5p, Se 4p and Cl 3p. A shell may have gaps between its marks, so its centre is a mean and needn't be a level. Weight in a distant band can pull a mark far out, and the centre too."]}, "run_times": {"this_property": ["Our DFT code, r²SCAN+rVV10 single point with density of states (8 atoms, 5×5×5 k-mesh, 10×10×10 k-mesh for the density of states): 17 s on 16 vCPUs (AMD EPYC)."]}}